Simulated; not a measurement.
{"formula": "MnHf2S4", "space_group": "C2/m", "property": "magnetic moments under pressure", "method": {"name": "r²SCAN, from cells of slightly less and more volume with the shape and atoms relaxed, at 0 K", "program": "dft", "known_error": "In our tests of r²SCAN on three strongly magnetic metals, the net moment's fall with pressure was within 12% of the measured one in two of them, but three times too small in YFe₂, and in 29 crystals whose d ln m/d ln V was 1 or more, another meta-GGA found no magnetic order in half, and typically differed by a factor of two in the rest."}, "notes": ["The values leave out spin–orbit coupling.", "The remaining notes are on the crystal's structure and ground state.", "Without a U, r²SCAN can turn an insulating sulfide or selenide with moments into a metal, as r²SCAN did GaV₄S₈ in our tests, though most such metals had no gap in HSE06 either.", "r²SCAN can give a metal moments that are too large, or that the real one lacks, and can choose the wrong order."], "values": {"log_moment_slope_with_log_volume": 0.49, "hydrostatic_bulk_modulus_GPa": 75.5}, "structure": {"cell": {"a": 13.579, "b": 3.58, "c": 6.192, "beta": 116.7}, "sites": [["Mn", "2a", 0, 0, 0], ["Hf", "4i", 0.2544, 0, 0.2454], ["S", "4i", 0.1218, 0, 0.7931], ["S", "4i", 0.3734, 0, 0.7084]], "relaxed_in": "r²SCAN", "starting_structure": "a calculated one from the Alexandria database"}, "ground_state": {"method": "r²SCAN", "program": "dft", "energy_above_hull_meV_per_atom": 19, "magnetic_order": "antiferromagnetic"}, "notes_on_the_results": {"notes": ["With 2% less and more volume (steps of 0.02 in ln V), and the shape and atoms relaxed, in the same magnetic order, the pressure changes by +1.57 and −1.44 GPa, which is a bulk modulus of 75.5 GPa. Each 1% of volume changes a by 0.37%, b by 0.28% and c by 0.29%, and the angles too.", "The integral of the spin density's size, which is 0.70 μB per atom, changes by −1.00% when squeezed and by +0.94% when stretched, so d ln m/d ln V is 0.49."]}, "run_times": {"this_property": ["r²SCAN relaxation in a fixed cell, 7 runs (14 atoms, 400 k-points, spin-polarised): from 23 s (2 steps) to 95 s (4 steps) on 16 vCPUs, summing to 6.0 min."]}}